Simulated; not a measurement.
{"material": "amorphous SiO₂/largely crystalline HfO₂ with an oxide layer of 75% P and 25% Li", "family": "dipole layers between amorphous silica and largely crystalline hafnia", "design": {"dopant": "Li", "codopant": "P", "share": 75}, "added_cations_1e14_per_cm2": {"Li": 1.81, "P": 5.44}, "method": "Learned potentials made this structure. NEP89 quenched the two films, and PET-MAD relaxed them, and then, with every mass set to 25 u, melted the middle of the stack at 5000 K, held it at 3200 K for 4.5 ps, cooled it to 1400 K in 9 ps and then to 100 K, and relaxed it. r²SCAN at 500 eV (PAW, Γ point, dipole correction) then relaxed it for up to 12 steps, towards 0.12 eV/Å. Atoms tagged 0 stayed where the potentials put them, and those tagged 2 moved as one body. The undoped stacks' and crystalline oxides' values were calculated beforehand in the DFT code, with the same PAW files. A threshold shift is the vacuum step of a blank, which is the same stack with a layer of HfO₂, less this stack's. In trials with P alone, no chain of bonds joined the silica to the hafnia in 3 of 16 cells. The shift of such a cell is that of two separate faces with the oxide between them, and not of a bonded gate stack.", "check_against_measurements": "This method missed its check: for six elements, differences between mean shifts were 0.32 V off, where 0.25 was allowed and predicting no change gives 0.44. That supports a large change's direction, and not its size. The other quantities are unchecked. No measured shift was compared for Li. No measured shift was compared for P.", "limits": "There is no silicon channel, gate metal or fixed charge, and the layer was put at the interface by hand. The potentials have no explicit long-range electrostatics. PET-MAD's energies favour large dipoles more than r²SCAN's do, so it probably exaggerates differences between layers. The slab's free faces can set its gap. The melt's height is fixed by an assumed volume for each oxide, which the added thickness mostly repeats.", "note": "This is one small glass. Its step scatters from glass to glass by 0.6 to 1.2 V, depending on the layer, so only the mean of many is a prediction. A state's shares are as the DFT code divides it among the atoms, and another division would give other shares.", "zero_of_the_shifts": "The blank only adds HfO₂ to HfO₂, which should shift nothing, yet its vacuum step lies 0.26 ± 0.05 V from that of the stack with no layer, for an unknown cause. So the zero of these shifts is unsure by about that much, and those from the blank were mostly more negative than the measured ones.", "threshold_shift_of_all_cells_V": {"mean": -0.681, "standard_error": 0.123, "cells": 127, "mean_from_the_stack_with_no_layer": -0.417}, "r2SCAN": {"vacuum_step_hafnia_less_silica_eV": -0.15, "slab_gap_eV": 4.341, "highest_filled_state_shares": {"Si": 0.0, "O": 0.95, "Hf": 0.05, "P": 0.0, "Li": 0.0}, "lowest_empty_state_shares": {"Si": 0.0, "O": 0.38, "Hf": 0.62, "P": 0.0, "Li": 0.0}, "threshold_shift_V": -1.762, "largest_force_left_eV_per_angstrom": 0.058, "dopants": {"Li": {"effective_coordination_number": 2.41, "oxygen_bond_angstrom": 1.87, "share_of_its_oxygens_on_Si": 0.0, "share_of_its_oxygens_on_Hf": 0.4}, "P": {"effective_coordination_number": 3.9, "oxygen_bond_angstrom": 1.538, "share_of_its_oxygens_on_Si": 0.17, "share_of_its_oxygens_on_Hf": 0.67}}, "Si_O_Si_bridges": 46, "oxygens_on_one_Si": 4, "O_O_bonds": 0}, "structure_from_the_learned_potentials": {"cell_angstrom": [10.5, 10.5, 30.0], "elements": "Si Si O O O O Si Si O Si Si Si O O Si O O O O O Si Si Si O Si Si O O Si Si O Si O O O O O Si Si O O O O O O O O O O O Si O Si O O O Si O O O Si O O O O O O O O Si Si O O O O O O O O Hf Hf O Hf Hf O O Hf O O Hf Hf O O O Hf O O O O O O O Hf O O Hf Hf Hf Hf O O Hf Hf O O O Hf Hf O O O O O O Hf O O Hf Hf O O O O Hf O O Hf O O O Hf O Hf O P P Li O Li O O O P O O O P O O O O O O O O P O P", "tags": "010100010111011111010101011000001110111100011011101101011010000110011010122222112222222112211212121211111112222112212221112122121212211111221111111111111111111111111111", "positions_angstrom": [[0.085, 1.847, 6.514], [1.068, 8.194, 9.591], [5.733, 1.923, 9.176], [1.371, 2.392, 11.353], [9.48, 2.924, 5.883], [9.494, 8.159, 6.454], [8.336, 3.964, 6.51], [0.982, 8.837, 12.587], [6.788, 7.422, 6.224], [2.982, 2.361, 11.496], [6.836, 1.654, 10.307], [4.94, 0.048, 12.06], [6.843, 3.628, 5.935], [3.245, 6.619, 11.725], [4.591, 7.493, 11.473], [3.288, 3.027, 12.993], [5.79, 6.563, 12.015], [9.941, 9.202, 12.683], [8.656, 5.58, 6.405], [8.035, 7.348, 13.133], [0.212, 9.227, 6.805], [0.246, 3.578, 11.496], [4.4, 2.756, 8.782], [9.438, 3.218, 12.399], [8.275, 7.118, 6.886], [8.69, 7.283, 10.002], [1.468, 8.952, 11.017], [4.267, 8.167, 5.443], [3.259, 9.254, 6.193], [3.869, 7.798, 8.561], [1.657, 8.867, 6.082], [5.261, 3.991, 6.196], [7.524, 2.108, 13.81], [8.115, 6.018, 10.863], [1.176, 7.307, 13.087], [4.216, 2.88, 5.571], [4.601, 8.963, 12.182], [6.896, 0.634, 14.045], [7.32, 6.147, 12.289], [3.648, 3.132, 10.201], [1.594, 2.156, 5.965], [10.28, 0.24, 6.318], [2.362, 7.375, 8.989], [4.765, 7.831, 9.9], [2.216, 0.892, 15.656], [8.092, 7.309, 8.506], [8.344, 1.582, 9.678], [3.638, 0.876, 11.554], [6.919, 2.875, 11.388], [3.715, 9.208, 7.763], [7.854, 3.226, 12.667], [8.199, 8.604, 10.858], [5.203, 6.975, 6.122], [7.466, 4.753, 13.122], [8.313, 3.641, 8.09], [7.635, 9.97, 13.219], [8.419, 8.793, 12.474], [0.012, 2.103, 8.116], [10.319, 7.21, 9.956], [4.516, 6.73, 7.562], [3.172, 1.799, 6.242], [5.078, 5.465, 5.496], [3.427, 1.845, 7.853], [1.01, 5.012, 11.745], [10.052, 3.706, 10.035], [3.462, 0.288, 5.686], [4.916, 3.97, 7.808], [5.352, 0.584, 13.552], [6.223, 0.346, 11.081], [9.313, 2.744, 8.984], [1.995, 6.017, 12.555], [0.502, 9.185, 8.424], [1.833, 7.702, 18.346], [4.424, 4.249, 22.745], [1.947, 2.493, 24.502], [4.756, 5.998, 24.556], [10.006, 2.491, 24.557], [1.948, 5.996, 24.503], [2.91, 3.318, 15.509], [7.736, 4.203, 20.367], [3.313, 9.495, 23.029], [7.196, 9.497, 24.501], [5.901, 7.744, 24.131], [0.65, 4.241, 24.132], [4.424, 0.746, 22.745], [1.896, 7.746, 22.544], [0.649, 7.742, 24.131], [0.357, 8.887, 20.317], [2.134, 0.299, 18.441], [0.652, 0.742, 24.132], [8.564, 9.494, 23.029], [6.316, 2.63, 19.891], [0.862, 2.239, 20.421], [9.676, 0.743, 22.744], [2.24, 2.219, 17.276], [7.146, 7.742, 22.544], [2.023, 8.96, 15.998], [1.947, 9.494, 24.502], [4.39, 7.451, 16.816], [7.198, 5.997, 24.504], [3.962, 2.458, 18.087], [0.784, 5.937, 19.925], [4.685, 3.681, 19.4], [8.578, 2.432, 20.966], [3.396, 3.057, 20.75], [2.258, 7.616, 20.372], [1.622, 4.05, 20.47], [3.313, 5.998, 23.03], [5.899, 0.744, 24.132], [4.755, 9.495, 24.556], [7.194, 2.494, 24.501], [9.05, 0.484, 17.083], [5.777, 6.996, 18.624], [10.007, 5.992, 24.554], [1.896, 4.245, 22.546], [3.149, 5.89, 20.902], [8.563, 2.492, 23.03], [8.564, 5.993, 23.029], [4.753, 2.498, 24.557], [4.184, 8.116, 19.266], [8.365, 9.645, 20.964], [9.48, 6.997, 18.343], [9.674, 4.24, 22.745], [9.014, 3.838, 18.744], [3.314, 2.497, 23.029], [7.146, 0.744, 22.545], [6.158, 5.251, 19.672], [5.898, 4.246, 24.133], [7.695, 0.865, 20.162], [7.144, 4.246, 22.546], [7.197, 7.959, 19.493], [1.896, 0.747, 22.544], [9.675, 7.744, 22.742], [9.013, 7.824, 20.255], [4.89, 10.187, 17.028], [1.767, 4.072, 18.386], [3.231, 9.073, 17.697], [0.126, 2.183, 17.436], [4.425, 7.747, 22.743], [10.006, 9.492, 24.556], [1.252, 0.254, 20.354], [8.625, 5.942, 20.922], [0.869, 5.926, 17.885], [2.803, 9.568, 20.906], [6.002, 0.701, 16.792], [8.685, 7.476, 17.036], [9.711, 5.396, 15.014], [10.441, 10.396, 15.61], [4.876, 3.502, 15.56], [9.321, 0.589, 19.015], [6.976, 0.642, 18.013], [5.616, 2.007, 16.226], [9.525, 3.313, 17.386], [2.524, 5.19, 13.856], [10.131, 4.536, 16.679], [2.394, 5.921, 16.494], [2.328, 3.643, 14.131], [4.716, 5.332, 15.494], [8.656, 9.004, 17.161], [1.633, 9.876, 13.706], [9.568, 6.993, 15.915], [8.447, 2.52, 16.646], [7.08, 0.175, 15.646], [0.905, 3.276, 13.966], [7.26, 6.899, 17.075], [1.42, 10.153, 15.264], [4.373, 5.335, 17.98], [3.929, 5.961, 16.582]]}, "structure_after_r2SCAN": {"cell_angstrom": [10.5, 10.5, 30.0], "elements": "Si Si O O O O Si Si O Si Si Si O O Si O O O O O Si Si Si O Si Si O O Si Si O Si O O O O O Si Si O O O O O O O O O O O Si O Si O O O Si O O O Si O O O O O O O O Si Si O O O O O O O O Hf Hf O Hf Hf O O Hf O O Hf Hf O O O Hf O O O O O O O Hf O O Hf Hf Hf Hf O O Hf Hf O O O Hf Hf O O O O O O Hf O O Hf Hf O O O O Hf O O Hf O O O Hf O Hf O P P Li O Li O O O P O O O P O O O O O O O O P O P", "tags": "010100010111011111010101011000001110111100011011101101011010000110011010122222112222222112211212121211111112222112212221112122121212211111221111111111111111111111111111", "positions_angstrom": [[0.085, 1.847, 6.514], [1.073, 8.184, 9.566], [5.733, 1.923, 9.176], [1.428, 2.406, 11.351], [9.48, 2.924, 5.883], [9.494, 8.159, 6.454], [8.336, 3.964, 6.51], [1.113, 8.864, 12.532], [6.788, 7.422, 6.224], [3.043, 2.373, 11.463], [6.878, 1.662, 10.267], [5.015, 0.075, 12.041], [6.843, 3.628, 5.935], [3.362, 6.637, 11.605], [4.689, 7.546, 11.424], [3.444, 3.085, 12.891], [5.898, 6.65, 11.972], [10.076, 9.206, 12.743], [8.656, 5.58, 6.405], [8.187, 7.31, 13.098], [0.212, 9.227, 6.805], [0.339, 3.627, 11.444], [4.4, 2.756, 8.782], [9.565, 3.373, 12.415], [8.275, 7.118, 6.886], [8.75, 7.244, 9.977], [1.489, 8.979, 10.942], [4.267, 8.167, 5.443], [3.259, 9.254, 6.193], [3.869, 7.798, 8.561], [1.657, 8.867, 6.082], [5.261, 3.991, 6.196], [7.71, 2.071, 13.633], [8.169, 5.988, 10.834], [1.325, 7.329, 13.005], [4.216, 2.88, 5.571], [4.653, 8.998, 12.152], [7.06, 0.629, 13.917], [7.395, 6.151, 12.271], [3.658, 3.17, 10.17], [1.594, 2.156, 5.965], [10.28, 0.24, 6.318], [2.362, 7.375, 8.989], [4.823, 7.894, 9.85], [2.7, 0.973, 15.382], [8.092, 7.309, 8.506], [8.373, 1.545, 9.619], [3.716, 0.901, 11.515], [7.049, 2.922, 11.286], [3.715, 9.208, 7.763], [7.965, 3.271, 12.584], [8.364, 8.584, 10.837], [5.203, 6.975, 6.122], [7.463, 4.742, 13.07], [8.313, 3.641, 8.09], [7.712, 9.928, 13.088], [8.574, 8.755, 12.453], [0.012, 2.103, 8.116], [10.372, 7.138, 9.89], [4.516, 6.73, 7.562], [3.172, 1.799, 6.242], [5.078, 5.465, 5.496], [3.427, 1.845, 7.853], [1.144, 5.037, 11.665], [10.082, 3.706, 10.013], [3.462, 0.288, 5.686], [4.916, 3.97, 7.808], [5.485, 0.603, 13.516], [6.29, 0.362, 11.05], [9.313, 2.744, 8.984], [2.138, 6.046, 12.464], [0.502, 9.185, 8.424], [2.371, 7.774, 18.099], [5.074, 4.294, 22.436], [2.598, 2.539, 24.194], [5.407, 6.044, 24.248], [10.656, 2.536, 24.249], [2.598, 6.041, 24.195], [3.286, 3.422, 15.383], [8.262, 4.266, 20.088], [3.964, 9.54, 22.721], [7.847, 9.542, 24.193], [6.552, 7.79, 23.823], [1.3, 4.286, 23.824], [5.074, 0.792, 22.437], [2.546, 7.791, 22.235], [1.299, 7.787, 23.822], [0.95, 8.944, 20.054], [2.657, 0.335, 18.178], [1.302, 0.787, 23.824], [9.215, 9.54, 22.721], [6.815, 2.737, 19.687], [1.417, 2.262, 20.116], [10.326, 0.788, 22.436], [2.744, 2.239, 17.117], [7.797, 7.787, 22.236], [2.542, 9.029, 15.726], [2.598, 9.539, 24.194], [4.943, 7.558, 16.495], [7.848, 6.042, 24.195], [4.47, 2.554, 17.881], [1.353, 6.006, 19.684], [5.2, 3.801, 19.179], [9.144, 2.487, 20.659], [3.935, 3.067, 20.5], [2.877, 7.641, 20.09], [2.148, 4.068, 20.215], [3.963, 6.043, 22.721], [6.549, 0.79, 23.823], [5.406, 9.54, 24.248], [7.844, 2.539, 24.193], [9.495, 0.547, 16.825], [6.354, 7.05, 18.33], [10.657, 6.038, 24.246], [2.547, 4.29, 22.238], [3.789, 5.892, 20.558], [9.213, 2.537, 22.722], [9.214, 6.038, 22.721], [5.404, 2.543, 24.249], [4.74, 8.146, 18.964], [8.962, 9.695, 20.67], [10.05, 7.108, 18.005], [10.324, 4.286, 22.437], [9.478, 3.899, 18.442], [3.964, 2.542, 22.721], [7.796, 0.789, 22.237], [6.69, 5.347, 19.42], [6.549, 4.291, 23.824], [8.217, 0.917, 19.935], [7.794, 4.291, 22.238], [7.772, 8.027, 19.178], [2.547, 0.792, 22.236], [10.325, 7.789, 22.434], [9.587, 7.878, 19.946], [5.299, 10.381, 16.882], [2.327, 4.141, 18.157], [3.75, 9.119, 17.426], [0.634, 2.266, 17.218], [5.075, 7.792, 22.434], [10.656, 9.537, 24.248], [1.854, 0.273, 20.119], [9.214, 5.988, 20.611], [1.428, 5.985, 17.651], [3.432, 9.607, 20.602], [6.434, 0.859, 16.638], [9.2, 7.535, 16.704], [10.264, 5.4, 14.79], [10.933, 10.46, 15.468], [5.286, 3.633, 15.343], [9.801, 0.616, 18.718], [7.43, 0.775, 17.83], [6.112, 2.169, 16.04], [10.042, 3.382, 17.109], [2.707, 5.248, 13.753], [10.67, 4.623, 16.456], [2.938, 6.038, 16.269], [2.562, 3.708, 14.073], [5.145, 5.467, 15.08], [9.084, 9.06, 16.816], [1.921, 9.929, 13.493], [10.044, 7.068, 15.553], [8.987, 2.602, 16.322], [7.405, 0.214, 15.488], [1.133, 3.338, 14.005], [7.804, 6.895, 16.788], [1.888, 10.231, 15.06], [5.001, 5.387, 17.591], [4.474, 6.071, 16.257]]}, "run_times": ["melt and quench of 2 cells with the learned potential PET-MAD, 64 runs (168 atoms): 2,181 to 4,657 s each on 4 vCPUs (AMD EPYC, Intel Xeon).", "r²SCAN relaxation, 128 runs (168 atoms): 106 to 568 s each on 16 vCPUs (AMD EPYC, Intel Xeon).", "HSE06 single point, 4 runs (168 atoms): 390 to 736 s each on 16 vCPUs (AMD EPYC, Intel Xeon)."]}